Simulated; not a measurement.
{"formula": "Sc2Pt5Al", "space_group": "Pbam", "property": "plasma frequency and Fermi velocity", "method": {"name": "r²SCAN", "program": "The DFT code and BoltzTraP2 26.3.1", "known_error": "In our tests on 28 metals, its plasma frequencies missed the measured ones by 13% in the median and were mostly too high, most of all in the magnets Fe and FeSn, at 1.7 and 2.6 times the measured."}, "notes": ["BoltzTraP2 interpolated the bands from 2496 irreducible k-points. The sums over the Fermi surface are at 300 K, without spin–orbit coupling. The plasma frequency is Drude's, unscreened. All electrons are taken to have one mean free path λ, which isn't calculated. Correlations that make electrons heavier are left out."], "values": {"plasma_frequency_eV": 2.93, "rms_fermi_velocity_1e5_m_per_s": 2.84, "resistivity_times_mean_free_path_1e-16_ohm_m2": 18.9, "lowest_plasma_frequency_eV": 2.56, "highest_plasma_frequency_eV": 3.37, "resistivity_times_mean_free_path_along_best_axis_1e-16_ohm_m2": 15.6, "resistivity_times_mean_free_path_along_worst_axis_1e-16_ohm_m2": 22.7}, "structure": {"cell": {"a": 5.588, "b": 11.11, "c": 4.074}, "sites": [["Sc", "4g", 0.1921, 0.1405, 0], ["Pt", "2b", 0, 0, 0.5], ["Pt", "4g", 0.1985, 0.3942, 0], ["Pt", "4h", 0.0511, 0.7424, 0.5], ["Al", "2d", 0, 0.5, 0.5]], "relaxed_in": "r²SCAN", "starting_structure": "a calculated one from the Alexandria database"}, "ground_state": {"method": "r²SCAN", "program": "dft", "energy_above_hull_meV_per_atom": 3, "magnetic_order": "none"}, "notes_on_the_results": {"notes": ["The plasma frequency is 3.37 eV along b, 2.78 along c and 2.56 along a, with a root mean square of 2.93. On their own k-mesh, these sums have 0.64 states per eV and atom at the Fermi level.", "The resistivity times λ is 15.6 × 10⁻¹⁶ Ω m² along b, 19.7 along c and 22.7 along a, with a harmonic mean of 18.9."]}, "run_times": {"this_property": ["r²SCAN single point with band energies, 13 runs (16 atoms, 180 k-points): from 9 s (bands at 64 k-points) to 37 s (bands at 624 k-points) on 16 vCPUs (AMD EPYC), summing to 6.2 min.", "BoltzTraP2, band interpolation and Boltzmann transport, 5 runs (16 atoms): from 2 s (6 bands, 64 irreducible k-points) to 32 s (8 bands, 2,496 irreducible k-points) on 4 vCPUs (Intel Xeon), summing to 46 s.", "Together these used 1.7 vCPU-hours."]}}